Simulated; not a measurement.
{"formula": "RhPd2Sn2", "space_group": "Cmc2_1", "property": "plasma frequency and Fermi velocity", "method": {"name": "r²SCAN", "program": "The DFT code and BoltzTraP2 26.3.1", "known_error": "In our tests on 28 metals, its plasma frequencies missed the measured ones by 13% in the median and were mostly too high, most of all in the magnets Fe and FeSn, at 1.7 and 2.6 times the measured."}, "notes": ["BoltzTraP2 interpolated the bands from 528 irreducible k-points. The sums over the Fermi surface are at 300 K, without spin–orbit coupling. The plasma frequency is Drude's, unscreened. All electrons are taken to have one mean free path λ, which isn't calculated. Correlations that make electrons heavier are left out."], "structure": {"cell": {"a": 4.327, "b": 14.38, "c": 5.531}, "sites": [["Rh", "4a", 0, 0.1278, 0], ["Pd", "4a", 0, 0.3275, 0.1674], ["Pd", "4a", 0, 0.4755, 0.7592], ["Sn", "4a", 0, 0.0631, 0.5318], ["Sn", "4a", 0, 0.2897, 0.6829]], "relaxed_in": "r²SCAN", "starting_structure": "a calculated one from the Alexandria database"}, "values": {"plasma_frequency_eV": 3.89, "rms_fermi_velocity_1e5_m_per_s": 4.86, "resistivity_times_mean_free_path_1e-16_ohm_m2": 17.5, "lowest_plasma_frequency_eV": 2.44, "highest_plasma_frequency_eV": 4.47, "resistivity_times_mean_free_path_along_best_axis_1e-16_ohm_m2": 13.8, "resistivity_times_mean_free_path_along_worst_axis_1e-16_ohm_m2": 36.2}, "ground_state": {"method": "r²SCAN", "program": "dft", "energy_above_hull_meV_per_atom": 45, "magnetic_order": "none"}, "notes_on_the_results": {"notes": ["The plasma frequency is 4.47 eV along c, 4.39 along a and 2.44 along b, with a root mean square of 3.89. On their own k-mesh, these sums have 0.42 states per eV and atom at the Fermi level.", "The resistivity times λ is 13.8 × 10⁻¹⁶ Ω m² along c, 14.0 along a and 36.2 along b, with a harmonic mean of 17.5."]}, "run_times": {"this_property": ["r²SCAN single point with band energies, 5 runs (10 atoms, 270 k-points): from 18 s (bands at 99 k-points) to 30 s (bands at 320 k-points) on 16 vCPUs (AMD EPYC), summing to 2.2 min.", "BoltzTraP2, band interpolation and Boltzmann transport, 3 runs (10 atoms, 6 bands): from 5 s (99 irreducible k-points) to 5 s (528 irreducible k-points) on 4 vCPUs (AMD EPYC), summing to 15 s.", "Together these used 36 vCPU-minutes."]}}